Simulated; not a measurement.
{"formula": "MgIn3Bi2", "space_group": "I4_1/amd", "property": "relaxed structure and formation energy", "method": {"name": "r²SCAN+rVV10", "program": "our DFT code"}, "notes": ["A learned potential took the relaxation's first steps, and DFT finished it. No distortion of lower symmetry was looked for, except any that an order of spins or orbitals brings, so the crystal may be unstable against one.", "The hull is built from a list of measured and predicted phases of these elements, in the same method. Most of those were relaxed by a learned potential and then loosely by DFT, which in a few left the potential's cell as it was.", "Without spin–orbit coupling, which lowers free atoms of Tl, Pb, Bi and Po, the cohesive energy is too high.", "The states at the Fermi level are averaged over about 0.1 eV.", "A label such as In1 counts that element's sites, in the structure's order.", "The formation energy is relative to hcp Mg, fcc In and rhombohedral Bi.", "Our list of phases has no other structure of this formula, so none was compared."], "structure": {"origin_choice": 2, "cell": {"a": 4.728, "c": 30.164}, "sites": [["Mg", "4a", 0, 0.75, 0.125], ["In", "4b", 0, 0.25, 0.375], ["In", "8e", 0, 0.25, 0.2152], ["Bi", "8e", 0, 0.25, 0.059]], "relaxed_in": "r²SCAN+rVV10", "before_relaxation": {"source": "a calculated one from the Alexandria database", "space_group": "I4_1/amd", "origin_choice": 2, "cell": {"a": 4.834, "c": 29.533}, "sites": [["Mg", "4a", 0, 0.75, 0.125], ["In", "4b", 0, 0.25, 0.375], ["In", "8e", 0, 0.25, 0.2124], ["Bi", "8e", 0, 0.25, 0.0554]]}}, "values": {"formation_energy_eV_per_atom": -0.035, "energy_above_hull_meV_per_atom": 69, "cohesive_energy_eV_per_atom": 2.51, "band_gap_eV": 0.0, "states_at_fermi_level_per_eV_per_atom": 0.41, "unenhanced_sommerfeld_coefficient_mJ_per_K2_per_mol_of_atoms": 0.97, "density_g_per_cm3": 7.75, "volume_Å3_per_atom": 28.1, "magnetic_order": "none", "formation_energy_with_spin_orbit_eV_per_atom": -0.019, "band_gap_with_spin_orbit_eV": 0.0, "states_at_fermi_level_with_spin_orbit_per_eV_per_atom": null, "dimensions_of_bonding": 3, "is_polar": false, "nearest_neighbours_Å": {"In–Bi": 3.09, "Mg–Bi": 3.09, "In–In": 3.16}, "neighbours": {"Mg": "4 Bi at 3.09 Å and 8 In (4 at 3.34 and 4 at 3.61 Å) [cuboctahedron]", "In1": "4 Bi at 3.09 Å, 4 Mg at 3.34 Å and 4 In at 3.61 Å", "In2": "4 In (2 at 3.16 and 2 at 3.61 Å), 6 Bi (4 at 3.42 and 2 at 3.69 Å) and 2 Mg at 3.61 Å [distorted cuboctahedron]", "Bi": "2 Mg at 3.09 Å and 8 In (2 at 3.09, 4 at 3.42 and 2 at 3.69 Å)"}, "lowest_mixture_of_other_formulas": [{"formula": "InBi", "space_group": "F-43m", "share_of_atoms": 0.444, "formation_energy_eV_per_atom": -0.04, "structure_is_from": "the Materials Project"}, {"formula": "Mg3Bi2", "space_group": "P-3m1", "share_of_atoms": 0.278, "formation_energy_eV_per_atom": -0.31, "structure_is_from": "the Materials Project"}, {"formula": "In", "share_of_atoms": 0.278}], "energy_above_that_mixture_meV_per_atom": 69}, "notes_on_the_results": {"notes": ["The values with spin–orbit coupling rest on a further run, with no atom moved. All the others leave it out. In our tests on six compounds, our DFT code and VASP differed by 0.01 eV per atom on average in the coupling's effect on the formation energy. Its states at the Fermi level have no value with spin–orbit coupling, since the further runs, on their own k-points, don't agree well enough with the ground state.", "The InBi in the mixture lies 13 meV per atom below a measured form, which is in space group P4/nmm (COD 9008957).", "The relaxed crystal is itself among the listed phases, one from Alexandria.", "No moments survive from a start with parallel spins."], "on_the_method": {"known_error": "On compounds with a large volume per atom in our tests, it missed measured formation enthalpies by 0.06 eV per atom and volumes by 1.7% on average. Its competing phases and elements may have used any of our builds. Put on one zero, their energies agreed within 0.13 meV per atom in nine of ten, but about one magnetic run in fifty ended in another state."}}, "run_times": {"relaxation_and_ground_state": ["The learned potential PET-MAD, first guess at the structure, which DFT may not use (12 atoms): 12 s on 4 vCPUs (AMD EPYC).", "Our DFT code, r²SCAN+rVV10 single point, 2 runs (12 atoms): 11 s (128 k-points, light settings) and 12 s (25 k-points, spin-polarised) on 4 vCPUs (AMD EPYC).", "Our DFT code, r²SCAN+rVV10 single point (12 atoms, 128 k-points, spin-polarised, light settings): 8 s on 16 vCPUs (AMD EPYC).", "Our DFT code, r²SCAN+rVV10 relaxation, 2 runs (12 atoms): 13 s (128 k-points, 6 steps) and 16 s (256 k-points, 4 steps) on 16 vCPUs (AMD EPYC).", "Our DFT code, r²SCAN+rVV10 single point with band energies (12 atoms, 144 k-points, bands at 91 k-points): 15 s on 16 vCPUs (AMD EPYC).", "Our DFT code, r²SCAN+rVV10 single point with density of states (12 atoms, 72 k-points, 576-point k-mesh for the density of states): 14 s on 16 vCPUs (AMD EPYC).", "Our DFT code, r²SCAN+rVV10+SOC single point with density of states (12 atoms, 72 k-points, 576-point k-mesh for the density of states): 45 s on 16 vCPUs (Intel Xeon).", "Together these used 32 vCPU-minutes."]}}